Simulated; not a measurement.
{"title": "Selective deposition: MoO₂Cl₂ [dichlorodioxomolybdenum] on a layer of the inhibitor HCOOH [formic acid] on amorphous SiO₂ with 4.1 OH per nm²", "layer": {"each_molecule_binds_by": "HCOOH + OH* → CHO₂* + H₂O", "molecules_in_the_full_cell": 6, "molecules_per_nm2": 4.1, "note": "The layer is taken as given here, whether or not it would form and last at a process's temperature."}, "notation": "A star marks what is bound to the surface, and an inhibitor's group is written as its formula in square brackets.", "series": [{"series": "Selective deposition: MoO₂Cl₂ [dichlorodioxomolybdenum] on a layer of HCOOH [formic acid] on each surface", "what_changes": "the surface"}, {"series": "Selective deposition: each precursor on a layer of HCOOH [formic acid] on amorphous SiO₂ with 4.1 OH per nm²", "what_changes": "the precursor"}, {"series": "Selective deposition: MoO₂Cl₂ [dichlorodioxomolybdenum] on a layer of each inhibitor on amorphous SiO₂ with 4.1 OH per nm²", "what_changes": "the inhibitor"}], "method": {"slab": "The slab was cut from a glass that the learned potential PET-MAD-S 1.6 quenched from the melt, and that r²SCAN+rVV10 relaxed to zero stress. Its lower part is held, and the cut bonds there are capped with H or OH. That potential chose which silanols to condense, and annealed the top, and r²SCAN+rVV10 then chose among several forms. Learned potentials proposed the layer's packing. For this record DFT relaxed all but the 34 held atoms of the slab's 113 (Si₂₉C₆H₁₂O₆₆), in a periodic cell of 12.05 by 12.04 Å at 91° (1.45 nm²) that is 27.5 Å high. Those atoms and that height are the full layer's.", "dft": "Plane-wave PAW DFT, with a cutoff of 540 eV (around which the plane waves fade out), the Γ point alone, Gaussian smearing of 0.01 eV and a dipole correction. Each gas is one molecule in a box, at the same cutoff. Structures were converged on r²SCAN+rVV10's own forces, to 0.05 eV/Å, or at worst 0.1, unless a doubt says otherwise, by our optimiser, in which a learned potential only chooses the next point. Each energy is then a single point with a search for lower electronic states, magnetic ones included. The values in HSE06-D3(BJ), optB88-vdW, rev-vdW-DF2 and ωB97M-V are such single points on r²SCAN+rVV10's structures, and not those methods' own minima or saddles.", "search": "The structures were proposed by the potential PET-MAD (PET-MAD-S 1.6, learned from r²SCAN without spin), with D3(BJ) added. For binding, the whole precursor was dropped on the layer from up to 32 starts, and the lowest were briefly annealed with the layer. A reaction's own start counts as bound too, unless the potential's way in to it has a hump that would hinder it. A lower start behind such a hump is noted, or listed as a reaction if it binds by over 1.8 eV. Each search's energies count from the lowest, in DFT, of a few forms of the layer alone, among them any lower one that it had itself made. These reactions were searched, unless a note says otherwise: up to three sorts with the face itself, at the roomiest places that the layer leaves, and the likeliest of a few sorts of attack on the inhibitor. For each, the precursor was lowered into the layer from up to 32 starts, held with its bonds half made, and annealed. The lowest structures were climbed to saddles, or scanned along those bonds. Where the top was low, the precursor was also drawn back out by stages, to look for a higher point on its way in. DFT then converged the best path's top and its products, but didn't follow the path between them. A saddle has a negative curvature in DFT along the reacting bonds, and may have soft unstable motions besides. Where none was reached, the top is a structure that springs held, without the springs' energy, which can lie above or below the true saddle. Where the way in has a top too, the values are for the one whose free energy at 500 K is estimated to be higher, and each rate takes whichever is higher by its own method and temperature. A second learned potential also annealed some of the best structures, and its structure is used where DFT found that clearly lower. A lower pose or path, or another reaction altogether, may exist.", "states": "All of these are r²SCAN+rVV10's, unless a key names another method. An atom's number is its place in the cell, and a bonded neighbour is any atom within about 1.3 times the sum of the covalent radii, which at a saddle can be a mere contact. Energies count from the surface before the step, with any arriving gas far away. A slab's gap and edges are those of the whole thin slab at its k-points, surface states and underside included, so they aren't the material's own. The dipole is the whole cell's, and is positive where its positive end is on top. The room above a site is the mean distance to the inhibitors' nearest heavy atom from points 1.5, 3 and 4.5 Å above it, each counted up to 6 Å. Positions are those of the precursor and the atoms that hold it, with the vacuum along +z.", "rates": "Rates are by transition-state theory, from each named method's energies on r²SCAN+rVV10's structures, with a value for each temperature. The spread is the range of the methods' logarithms. rev-vdW-DF2 and optB88-vdW are close kin, so their agreement shows little. Gases are ideal, with their translation, rigid rotation, symmetry number and spin. Calculated vibrations are r²SCAN+rVV10's harmonic ones, of the whole molecule and of the surface's light atoms that it engages. A small imaginary one counts as real, and any under 50 cm⁻¹ is raised to that. Estimated vibrations come from a rule of ours, which turns a gas's rigid motions into soft vibrations and is fitted to calculated ones, so their prefactors are only typical ones. On 919 calculated states, most of them outside that fit, it misses the free energy's thermal part by 12% on average (about 13-fold in a rate at 280 °C), and by far more with bulky ligands, so it's shifted to match a like calculated state where there is one. Every site is taken to cover 0.2 nm², to match the calculated one, to ignore its neighbours and to trap each molecule that strikes it while it's empty. Desorption follows from that by detailed balance. “At once” marks a constant over kT/h, about 10¹³ s⁻¹, where this theory fails and no spread is given. A reaction's rate is how fast an unreacted site is converted for good, if that were its only reaction. A product can fall back until its by-product leaves, or until a further step uses it up, which is assumed to take a second. Only the time that a site spends unreacted is counted, so a rate can exceed that step's. The rate includes the wait for a molecule, so it can't exceed the collisions, and methods that all reach that limit may still differ on the barrier. Tunnelling, other conformers and a weakly bound molecule's free gliding are left out, so the spread isn't the whole error. These are single steps on an ideal face, and not rates of growth."}, "known_errors": ["This method's transition states missed our check against measurements: r²SCAN+rVV10 put 18 of 19, mostly of small molecules on silicon and metals, lower against the gas than experiments do, and was off by 0.38 eV on average (76% of their mean size, or 3.7 decades in a rate at 250 °C), and rev-vdW-DF2 by 0.30 eV (59%). A second check judged r²SCAN+rVV10's mean errors by pass marks that we fixed beforehand. Its measurements are mostly of small molecules, and its desorptions mostly of weakly bound ones, near 200 K. The 55 free-energy barriers to desorption from metals were 22% off, mostly too high, which passes, but is no better than guessing one value for all (rev-vdW-DF2 was 30% off, mostly too low, and misses). Without Au and Ag r²SCAN+rVV10's error is 32%, which would miss. The 31 on bare oxides and graphite were 18% off, which passes (rev-vdW-DF2 was 29% off, and misses). The 20 prefactors of desorption were 1.5 decades off, mostly too high, which only just passes, but is no better than guessing one value for all. The 16 free-energy barriers to a first reaction on metals were 26% off, mostly too low, which misses (rev-vdW-DF2 was 26% off, mostly too low, and misses). The 14 free-energy barriers to a layer's decomposition on metals were 51% off, mostly too high, which misses, and is no better than guessing one value for all (rev-vdW-DF2 was 50% off, and misses). The worst was four times too high, in a perfect layer that left its fragments no free site, and 3 more layers gave no value. The 10 chances that a precursor reacts at a collision were 4.2 decades off, too high in 8, which misses, and is no better than guessing one value for all (rev-vdW-DF2 was 4.0 decades off, too high in 8, and misses). About half of those references are our estimates from the dose that saturates a face, whereas the calculation is for its best site. The 12 chances that H₂ or CH₄ reacts at a collision with a metal were 1.6 decades off, too high in 12, which passes (rev-vdW-DF2 was 1.0 decades off, too high in 10, and passes). The 43 full layers' densities were 27% off, which misses. On metals the outcome was right for 42 of 43 molecules that react on heating, and 18 of 27 that leave whole, which misses. Another 5 of its slowest cases hadn't ended. No rate was checked for a precursor of Mo, Ru or Hf, on a native oxide, or for any precursor on a layer.", "The layer is one packing in a small periodic cell, on an ideal slab, and a missing molecule repeats in every cell. A real layer has a range of gaps, and boundaries and dirt, and can spread aside to make room. A co-reactant can also change it, as by hydrolysing a silane's remaining ligands. So these numbers don't say whether a real film grows. No barrier in a layer has been checked against a measurement.", "Forty cases on layers were searched again, from another seed and with twice the effort. In r²SCAN+rVV10, 76 bound states moved by 0.06 eV on average (5% of the binding), and three were lower by 0.2 to 0.9 eV. 126 reactions' tops moved by 0.15 eV (13% of their mean distance from the gas's level): 12 were lower by 0.2 to 1.3 eV, and 14 higher by 0.2 to 1.0. So the fastest rate at 250 °C moved over a hundredfold on 17 of 75 faces. Both searches share their potentials and their rules for sites, and can miss the same path.", "Outside the rates, energies are electronic ones, extrapolated to no smearing, with no zero-point, thermal or entropy terms and no spin–orbit coupling. They hold for this slab and coverage, and the slab's size wasn't varied for this case.", "These are calculated steps on ideal slabs, and no forecast of whether or where a film grows, even where the methods agree. A rule that we built on such steps called 22 of 50 published cases of selective deposition rightly (44%), where always saying “no selectivity” gets 25.", "The SiO₂ slab isn't in its lowest form. The values here count from the slab as it was prepared, unless they say otherwise."], "doubts": ["This is one patch of 1.5 nm² of one glass, whose sites differ from each other and from other patches'. It has strained small rings, and hollows about 5 Å deep."], "on_the_full_layer": {"the_layer_alone": {"room_above_the_roomiest_site_Å": 4.3, "gap_eV": {"r²SCAN+rVV10": 5.36, "HSE06-D3(BJ)": 6.58}, "band_edges_from_the_vacuum_eV": {"r²SCAN+rVV10": {"highest_filled": -7.72, "lowest_empty": -2.36}, "HSE06-D3(BJ)": {"highest_filled": -8.65, "lowest_empty": -2.06}}, "dipole_e_Å": -0.87}, "binding": {"value": {"quantity": "adsorption energy of the whole precursor, which is negative where it binds", "eV": {"r²SCAN+rVV10": -0.96, "HSE06-D3(BJ)": -1.0, "optB88-vdW": -0.98, "rev-vdW-DF2": -0.74, "ωB97M-V": -1.0}, "agreement": "The slab's 5 methods with dispersion agree on the sign, and span 0.26 eV, or 27% of r²SCAN+rVV10's value."}, "held_by": "no bond or hydrogen bond, going by distances", "shortest_distances_Å": {"its Mo to an inhibitor's O": 2.61}, "height_of_its_Mo_above_the_undisturbed_layer's_highest_heavy_atom_Å": -0.8, "bader_charge_of_the_bound_molecule_e": -0.03}, "reactions": [{"sort": "an attack at the O that anchors the inhibitor, with a ligand going to the face's Si", "equation": "[CHO₂]* + MoO₂Cl₂ → Cl* + [CHO₂]MoO₂Cl", "outcome": "DFT converged a saddle, which in the learned potential leads from the whole precursor to the products. On the way in between the inhibitors, the potential found no hump that lay above both its own top of the reaction and a level 1.1 eV under the gas.", "doubts": ["Some of these results are doubtful; see the notes after them."], "values": [{"quantity": "energy of the saddle, from the layer and the gas apart", "eV": {"r²SCAN+rVV10": 0.81, "HSE06-D3(BJ)": 0.94, "optB88-vdW": 0.81, "rev-vdW-DF2": 1.03, "ωB97M-V": 0.82}, "agreement": "The slab's 5 methods with dispersion agree on the sign, and span 0.22 eV, or 27% of r²SCAN+rVV10's value."}, {"quantity": "barrier, from the bound precursor to the saddle", "eV": {"r²SCAN+rVV10": 1.77, "HSE06-D3(BJ)": 1.94, "optB88-vdW": 1.78, "rev-vdW-DF2": 1.77, "ωB97M-V": 1.83}, "agreement": "The slab's 5 methods with dispersion span 0.17 eV, or 10% of r²SCAN+rVV10's value."}, {"quantity": "reaction energy with all the products on the surface, from the layer and the gas apart", "eV": {"r²SCAN+rVV10": -0.29, "HSE06-D3(BJ)": -0.31, "optB88-vdW": -0.33, "rev-vdW-DF2": -0.09, "ωB97M-V": -0.27}, "agreement": "The slab's 5 methods with dispersion agree on the sign, and span 0.24 eV, or 83% of r²SCAN+rVV10's value."}, {"quantity": "reaction energy with its last product in the gas, from the layer and the gas apart", "eV": {"r²SCAN+rVV10": 0.37, "HSE06-D3(BJ)": 0.4, "optB88-vdW": 0.43, "rev-vdW-DF2": 0.36, "ωB97M-V": 0.38}, "agreement": "The slab's 5 methods with dispersion agree on the sign, and span 0.07 eV, or 19% of r²SCAN+rVV10's value."}], "states": [{"state": "the reaction's top", "energy_eV": 0.81, "lengths_Å": {"Mo114–O98": 2.3, "Cl117–Si72": 2.51, "Mo114–Cl117": 2.46, "O98–Si72": 1.77}, "height_of_its_Mo_above_the_undisturbed_layer's_highest_heavy_atom_Å": -0.7, "bonded_neighbours_Å": {"Si72": "O110 1.64, O60 1.65, O70 1.66, O98 1.77, Cl117 2.51", "O98": "C99 1.41, Si72 1.77, Mo114 2.30", "Mo114": "O116 1.68, O115 1.70, O98 2.30, O108 2.40, Cl118 2.25, Cl117 2.46", "Cl117": "Mo114 2.46, Si72 2.51"}, "bader_charges_e": {"Si72": 3.29, "O98": -1.35, "Mo114": 2.55, "Cl117": -0.59}, "gap_eV": {"r²SCAN+rVV10": 2.9, "HSE06-D3(BJ)": 4.09}, "dipole_e_Å": -0.89}, {"state": "the products on the surface", "energy_eV": -0.29, "lengths_Å": {"Mo114–O98": 1.96, "Cl117–Si72": 2.02, "Mo114–Cl117": 3.99, "O98–Si72": 4.22}, "height_of_its_Mo_above_the_undisturbed_layer's_highest_heavy_atom_Å": -0.8, "bonded_neighbours_Å": {"Si72": "O60 1.61, O70 1.62, O110 1.65, Cl117 2.02", "O98": "C99 1.35, Mo114 1.96", "Mo114": "O115 1.68, O116 1.69, O98 1.96, O108 2.35, Cl118 2.27", "Cl117": "Si72 2.02"}, "bader_charges_e": {"Si72": 3.28, "O98": -1.16, "Mo114": 2.59, "Cl117": -0.77}, "gap_eV": {"r²SCAN+rVV10": 3.44, "HSE06-D3(BJ)": 4.64}, "dipole_e_Å": -0.84}, {"state": "the surface without what leaves", "energy_eV": 0.37, "lengths_Å": {"Cl117–Si72": 2.01}, "bonded_neighbours_Å": {"Si72": "O60 1.62, O70 1.62, O110 1.66, Cl117 2.01", "Cl117": "Si72 2.01"}, "bader_charges_e": {"Si72": 3.28, "Cl117": -0.77}, "gap_eV": {"r²SCAN+rVV10": 5.25, "HSE06-D3(BJ)": 6.45}, "dipole_e_Å": -0.98}], "positions_Å": {"the reaction's top": "O60 8.03 5.98 13.11; O70 9.58 6.93 14.82; Si72 8.19 6.03 14.75; O98 6.45 6.17 15.01; C99 5.41 5.89 14.09; O108 6.46 4.43 17.29; O110 8.67 4.53 15.23; Mo114 5.49 6.61 17.06; O115 4.22 5.68 16.44; O116 5.09 8.16 16.57; Cl117 7.91 7.03 17.04; Cl118 5.25 6.64 19.29"}, "notes_on_the_results": {"doubts": ["Its saddle is so flat that the precursor's and the reacting atoms' vibrations show no unstable mode, so it may be only a shoulder."]}}], "not_searched": ["The layer leaves no site for exchange of its Cl with the face's O–H."], "rates": {"celsius": [250, 400, 550], "gas_pressure_Pa": 10, "log10_collisions_with_a_site_per_second": [4.2, 4.2, 4.1], "the_whole_molecule": {"vibrations": "estimated", "entropy_of_adsorption_J_per_mol_K_at_400_C_and_1_bar": -163, "desorption": {"log10_prefactor_per_second_at_400_C": 16.4, "arrhenius_activation_energy_eV_at_400_C": {"r²SCAN+rVV10": 0.81, "rev-vdW-DF2": 0.6, "optB88-vdW": 0.83, "HSE06-D3(BJ)": 0.85, "ωB97M-V": 0.86}, "log10_rate_constant_per_second": {"r²SCAN+rVV10": [8.5, 10.3, 11.4], "rev-vdW-DF2": [10.6, 11.9, 12.7], "optB88-vdW": [8.4, 10.2, 11.3], "HSE06-D3(BJ)": [8.2, 10.1, 11.2], "ωB97M-V": [8.1, 10.0, 11.2], "spread": [2.5, 1.9, 1.5]}}, "log10_share_of_sites_taken_if_it_did_not_react": {"r²SCAN+rVV10": [-4.3, -6.2, -7.3], "rev-vdW-DF2": [-6.4, -7.8, -8.6], "optB88-vdW": [-4.2, -6.0, -7.2], "HSE06-D3(BJ)": [-4.0, -5.9, -7.1], "ωB97M-V": [-3.9, -5.8, -7.0], "spread": [2.5, 2.0, 1.6]}}, "reactions": [{"equation": "[CHO₂]* + MoO₂Cl₂ → Cl* + [CHO₂]MoO₂Cl, where the inhibitor's group is in square brackets", "vibrations": "estimated", "over_its_transition_state_from_the_bound_molecule": {"log10_prefactor_per_second_at_400_C": 12.4, "arrhenius_activation_energy_eV_at_400_C": {"r²SCAN+rVV10": 1.83, "rev-vdW-DF2": 1.83, "optB88-vdW": 1.84, "HSE06-D3(BJ)": 2.0, "ωB97M-V": 1.89}, "log10_rate_constant_per_second": {"r²SCAN+rVV10": [-5.2, -1.3, 1.2], "rev-vdW-DF2": [-5.2, -1.3, 1.2], "optB88-vdW": [-5.4, -1.4, 1.1], "HSE06-D3(BJ)": [-6.9, -2.6, 0.1], "ωB97M-V": [-5.8, -1.8, 0.8], "spread": [1.7, 1.3, 1.1]}}, "log10_reverse_rate_constant_per_second": {"r²SCAN+rVV10": [2.1, 4.5, 6.1], "rev-vdW-DF2": [1.9, 4.4, 6.0], "optB88-vdW": [1.7, 4.3, 5.9], "HSE06-D3(BJ)": [0.6, 3.4, 5.2], "ωB97M-V": [2.1, 4.6, 6.2], "spread": [1.5, 1.2, 1.0]}, "desorption_of_its_by_product": {"log10_rate_constant_per_second": {"r²SCAN+rVV10": [12.6, "at once", "at once"], "rev-vdW-DF2": ["at once", "at once", "at once"], "optB88-vdW": [11.7, 13.1, "at once"], "HSE06-D3(BJ)": [12.2, "at once", "at once"], "ωB97M-V": [12.8, "at once", "at once"]}}, "log10_chance_that_a_colliding_molecule_reacts_before_it_leaves": {"r²SCAN+rVV10": [-13.8, -11.7, -10.2], "rev-vdW-DF2": [-15.9, -13.3, -11.6], "optB88-vdW": [-13.7, -11.6, -10.2], "HSE06-D3(BJ)": [-15.1, -12.7, -11.1], "ωB97M-V": [-13.9, -11.8, -10.3], "spread": [2.2, 1.7, 1.4]}, "log10_rate_per_site_per_second": {"r²SCAN+rVV10": [-9.6, -7.5, -6.1], "rev-vdW-DF2": [-11.7, -9.1, -7.5], "optB88-vdW": [-9.5, -7.5, -6.1], "HSE06-D3(BJ)": [-10.9, -8.5, -7.0], "ωB97M-V": [-9.7, -7.6, -6.2], "spread": [2.2, 1.6, 1.4]}}]}}, "on_the_layer_with_one_molecule_missing": {"the_layer_alone": {"room_above_the_roomiest_site_Å": 4.6, "gap_eV": {"r²SCAN+rVV10": 5.1, "HSE06-D3(BJ)": 6.53}, "band_edges_from_the_vacuum_eV": {"r²SCAN+rVV10": {"highest_filled": -7.42, "lowest_empty": -2.32}, "HSE06-D3(BJ)": {"highest_filled": -8.33, "lowest_empty": -1.8}}, "dipole_e_Å": -0.42}, "binding": {"value": {"quantity": "adsorption energy of the whole precursor, which is negative where it binds", "eV": {"r²SCAN+rVV10": -1.03, "HSE06-D3(BJ)": -1.12, "optB88-vdW": -1.07, "rev-vdW-DF2": -0.86, "ωB97M-V": -1.06}, "agreement": "The slab's 5 methods with dispersion agree on the sign, and span 0.26 eV, or 25% of r²SCAN+rVV10's value."}, "held_by": "bonding of its Mo to an inhibitor's O", "shortest_distances_Å": {"its Mo to an inhibitor's O": 2.55}, "height_of_its_Mo_above_the_undisturbed_layer's_highest_heavy_atom_Å": -0.3, "bader_charge_of_the_bound_molecule_e": -0.04}, "reactions": [{"sort": "exchange of its Cl with the face's O–H", "equation": "O–H* + MoO₂Cl₂ → O–MoO₂Cl* + HCl", "outcome": "DFT converged a saddle, which in the learned potential leads from the whole precursor to the products. On the way in between the inhibitors, the potential found no hump that lay above both its own top of the reaction and a level 1.1 eV under the gas.", "values": [{"quantity": "energy of the saddle, from the layer and the gas apart", "eV": {"r²SCAN+rVV10": 0.18, "HSE06-D3(BJ)": 0.37, "optB88-vdW": 0.28, "rev-vdW-DF2": 0.44, "ωB97M-V": 0.27}, "agreement": "The slab's 5 methods with dispersion agree on the sign, and span 0.26 eV, or 144% of r²SCAN+rVV10's value."}, {"quantity": "barrier, from the bound precursor to the saddle", "eV": {"r²SCAN+rVV10": 1.22, "HSE06-D3(BJ)": 1.5, "optB88-vdW": 1.35, "rev-vdW-DF2": 1.29, "ωB97M-V": 1.34}, "agreement": "The slab's 5 methods with dispersion span 0.28 eV, or 23% of r²SCAN+rVV10's value."}, {"quantity": "reaction energy with all the products on the surface, from the layer and the gas apart", "eV": {"r²SCAN+rVV10": -0.24, "HSE06-D3(BJ)": -0.19, "optB88-vdW": -0.21, "rev-vdW-DF2": -0.03, "ωB97M-V": -0.25}, "agreement": "The slab's 5 methods with dispersion agree on the sign, and span 0.22 eV, or 92% of r²SCAN+rVV10's value."}, {"quantity": "reaction energy with its last product in the gas, from the layer and the gas apart", "eV": {"r²SCAN+rVV10": 0.21, "HSE06-D3(BJ)": 0.26, "optB88-vdW": 0.25, "rev-vdW-DF2": 0.36, "ωB97M-V": 0.14}, "agreement": "The slab's 5 methods with dispersion agree on the sign, and span 0.22 eV, or 105% of r²SCAN+rVV10's value."}], "states": [{"state": "the reaction's top", "energy_eV": 0.18, "lengths_Å": {"H91–Cl116": 1.46, "Mo112–O90": 2.14, "O90–H91": 1.35, "Mo112–Cl116": 2.73}, "height_of_its_Mo_above_the_undisturbed_layer's_highest_heavy_atom_Å": 0.8, "bonded_neighbours_Å": {"O90": "Si72 1.62, Mo112 2.14", "H91": "Cl116 1.46", "Mo112": "O114 1.68, O113 1.69, O90 2.14, O110 2.30, Cl115 2.27, Cl116 2.73", "Cl116": "H91 1.46, Mo112 2.73"}, "bader_charges_e": {"O90": -1.45, "H91": 0.5, "Mo112": 2.6, "Cl116": -0.52}, "gap_eV": {"r²SCAN+rVV10": 3.42, "HSE06-D3(BJ)": 4.72}, "dipole_e_Å": -0.94}, {"state": "the products on the surface", "energy_eV": -0.24, "lengths_Å": {"H91–Cl116": 1.32, "Mo112–O90": 1.94, "O90–H91": 4.3, "Mo112–Cl116": 5.19}, "height_of_its_Mo_above_the_undisturbed_layer's_highest_heavy_atom_Å": 0.6, "bonded_neighbours_Å": {"O90": "Si72 1.60, Mo112 1.94", "H91": "Cl116 1.32", "Mo112": "O113 1.68, O114 1.69, O90 1.94, O110 2.32, Cl115 2.28", "Cl116": "H91 1.32"}, "bader_charges_e": {"O90": -1.42, "H91": 0.4, "Mo112": 2.62, "Cl116": -0.44}, "gap_eV": {"r²SCAN+rVV10": 3.74, "HSE06-D3(BJ)": 5.01}, "dipole_e_Å": -1.07}, {"state": "the surface without what leaves", "energy_eV": 0.21, "lengths_Å": {"Mo112–O90": 1.94}, "height_of_its_Mo_above_the_undisturbed_layer's_highest_heavy_atom_Å": 0.6, "bonded_neighbours_Å": {"O90": "Si72 1.61, Mo112 1.94", "Mo112": "O113 1.68, O114 1.69, O90 1.94, O110 2.33, Cl115 2.29"}, "bader_charges_e": {"O90": -1.41, "Mo112": 2.62}, "gap_eV": {"r²SCAN+rVV10": 3.78, "HSE06-D3(BJ)": 5.09}, "dipole_e_Å": -0.97}], "positions_Å": {"the reaction's top": "Si72 8.16 6.48 14.75; O90 7.83 5.40 15.91; H91 6.59 5.05 16.29; O110 8.54 3.54 17.90; Mo112 8.13 5.81 17.98; O113 9.80 6.02 17.85; O114 7.52 7.37 17.88; Cl115 7.74 5.33 20.16; Cl116 5.66 4.83 17.40"}}, {"sort": "an attack at the O that anchors the inhibitor, with a ligand going to the face's Si", "equation": "[CHO₂]* + MoO₂Cl₂ → Cl* + [CHO₂]MoO₂Cl", "outcome": "DFT converged a saddle, which in the learned potential leads from the whole precursor to the products. On the way in between the inhibitors, the potential found no hump that lay above both its own top of the reaction and a level 1.1 eV under the gas.", "values": [{"quantity": "energy of the saddle, from the layer and the gas apart", "eV": {"r²SCAN+rVV10": 0.59, "HSE06-D3(BJ)": 0.72, "optB88-vdW": 0.58, "rev-vdW-DF2": 0.81, "ωB97M-V": 0.59}, "agreement": "The slab's 5 methods with dispersion agree on the sign, and span 0.23 eV, or 39% of r²SCAN+rVV10's value."}, {"quantity": "barrier, from the bound precursor to the saddle", "eV": {"r²SCAN+rVV10": 1.63, "HSE06-D3(BJ)": 1.85, "optB88-vdW": 1.65, "rev-vdW-DF2": 1.66, "ωB97M-V": 1.65}, "agreement": "The slab's 5 methods with dispersion span 0.22 eV, or 13% of r²SCAN+rVV10's value."}, {"quantity": "reaction energy with all the products on the surface, from the layer and the gas apart", "eV": {"r²SCAN+rVV10": -0.23, "HSE06-D3(BJ)": -0.2, "optB88-vdW": -0.28, "rev-vdW-DF2": 0.0, "ωB97M-V": -0.24}, "agreement": "The slab's 5 methods with dispersion span 0.28 eV, or 122% of r²SCAN+rVV10's value."}, {"quantity": "reaction energy with its last product in the gas, from the layer and the gas apart", "eV": {"r²SCAN+rVV10": 0.4, "HSE06-D3(BJ)": 0.44, "optB88-vdW": 0.45, "rev-vdW-DF2": 0.39, "ωB97M-V": 0.38}, "agreement": "The slab's 5 methods with dispersion agree on the sign, and span 0.07 eV, or 18% of r²SCAN+rVV10's value."}], "states": [{"state": "the reaction's top", "energy_eV": 0.59, "lengths_Å": {"Mo112–O100": 2.25, "Cl115–Si72": 2.36, "Mo112–Cl115": 2.53, "O100–Si72": 1.86}, "height_of_its_Mo_above_the_undisturbed_layer's_highest_heavy_atom_Å": -0.4, "bonded_neighbours_Å": {"Si72": "O90 1.62, O60 1.63, O70 1.68, O100 1.86, Cl115 2.36", "O100": "C101 1.40, Si72 1.86, Mo112 2.25", "Mo112": "O114 1.68, O113 1.69, O100 2.25, O110 2.35, Cl116 2.25, Cl115 2.53", "Cl115": "Si72 2.36, Mo112 2.53"}, "bader_charges_e": {"Si72": 3.29, "O100": -1.32, "Mo112": 2.57, "Cl115": -0.65}, "gap_eV": {"r²SCAN+rVV10": 2.95, "HSE06-D3(BJ)": 4.21}, "dipole_e_Å": -0.66}, {"state": "the products on the surface", "energy_eV": -0.23, "lengths_Å": {"Mo112–O100": 1.95, "Cl115–Si72": 2.03, "Mo112–Cl115": 4.05, "O100–Si72": 4.42}, "height_of_its_Mo_above_the_undisturbed_layer's_highest_heavy_atom_Å": -0.5, "bonded_neighbours_Å": {"Si72": "O60 1.61, O90 1.62, O70 1.63, Cl115 2.03", "O100": "C101 1.35, Mo112 1.95", "Mo112": "O113 1.68, O114 1.69, O100 1.95, O110 2.41, Cl116 2.27", "Cl115": "Si72 2.03"}, "bader_charges_e": {"Si72": 3.28, "O100": -1.16, "Mo112": 2.59, "Cl115": -0.78}, "gap_eV": {"r²SCAN+rVV10": 3.37, "HSE06-D3(BJ)": 4.66}, "dipole_e_Å": -0.75}, {"state": "the surface without what leaves", "energy_eV": 0.4, "lengths_Å": {"Cl115–Si72": 2.02}, "bonded_neighbours_Å": {"Si72": "O60 1.61, O90 1.62, O70 1.64, Cl115 2.02", "Cl115": "Si72 2.02"}, "bader_charges_e": {"Si72": 3.28, "Cl115": -0.78}, "gap_eV": {"r²SCAN+rVV10": 5.01, "HSE06-D3(BJ)": 6.39}, "dipole_e_Å": -0.85}]}], "rates": {"celsius": [250, 400, 550], "gas_pressure_Pa": 10, "log10_collisions_with_a_site_per_second": [4.2, 4.2, 4.1], "the_whole_molecule": {"vibrations": "estimated", "entropy_of_adsorption_J_per_mol_K_at_400_C_and_1_bar": -192, "desorption": {"log10_prefactor_per_second_at_400_C": 18.0, "arrhenius_activation_energy_eV_at_400_C": {"r²SCAN+rVV10": 1.02, "rev-vdW-DF2": 0.84, "optB88-vdW": 1.06, "HSE06-D3(BJ)": 1.11, "ωB97M-V": 1.05}, "log10_rate_constant_per_second": {"r²SCAN+rVV10": [8.1, 10.3, 11.7], "rev-vdW-DF2": [9.8, 11.7, 12.8], "optB88-vdW": [7.8, 10.1, 11.5], "HSE06-D3(BJ)": [7.2, 9.7, 11.2], "ωB97M-V": [7.8, 10.1, 11.5], "spread": [2.6, 2.0, 1.6]}}, "log10_share_of_sites_taken_if_it_did_not_react": {"r²SCAN+rVV10": [-3.9, -6.2, -7.6], "rev-vdW-DF2": [-5.6, -7.5, -8.7], "optB88-vdW": [-3.6, -5.9, -7.4], "HSE06-D3(BJ)": [-3.0, -5.5, -7.0], "ωB97M-V": [-3.6, -6.0, -7.4], "spread": [2.6, 2.0, 1.7]}}, "reactions": [{"equation": "O–H* + MoO₂Cl₂ → O–MoO₂Cl* + HCl", "vibrations": "calculated and estimated", "over_its_transition_state_from_the_bound_molecule": {"log10_prefactor_per_second_at_400_C": 13.2, "arrhenius_activation_energy_eV_at_400_C": {"r²SCAN+rVV10": 1.22, "rev-vdW-DF2": 1.3, "optB88-vdW": 1.36, "HSE06-D3(BJ)": 1.5, "ωB97M-V": 1.34}, "log10_rate_constant_per_second": {"r²SCAN+rVV10": [1.5, 4.1, 5.8], "rev-vdW-DF2": [0.7, 3.5, 5.3], "optB88-vdW": [0.2, 3.1, 4.9], "HSE06-D3(BJ)": [-1.2, 2.0, 4.0], "ωB97M-V": [0.3, 3.2, 5.0], "spread": [2.7, 2.1, 1.8]}}, "log10_reverse_rate_constant_per_second": {"r²SCAN+rVV10": [8.8, 9.7, 10.4], "rev-vdW-DF2": [8.3, 9.3, 10.1], "optB88-vdW": [8.0, 9.2, 9.9], "HSE06-D3(BJ)": [7.4, 8.7, 9.5], "ωB97M-V": [7.8, 9.0, 9.8], "spread": [1.4, 1.0, 0.9]}, "desorption_of_its_by_product": {"log10_prefactor_per_second_at_400_C": 15.7, "arrhenius_activation_energy_eV_at_400_C": {"r²SCAN+rVV10": 0.42, "rev-vdW-DF2": 0.37, "optB88-vdW": 0.43, "HSE06-D3(BJ)": 0.42, "ωB97M-V": 0.36}, "log10_rate_constant_per_second": {"r²SCAN+rVV10": [11.7, 12.6, 13.2], "rev-vdW-DF2": [12.2, 13.0, "at once"], "optB88-vdW": [11.6, 12.5, 13.1], "HSE06-D3(BJ)": [11.7, 12.6, 13.2], "ωB97M-V": [12.3, 13.1, "at once"], "spread": [0.7, 0.6, null]}}, "log10_chance_that_a_colliding_molecule_reacts_before_it_leaves": {"r²SCAN+rVV10": [-6.6, -6.2, -5.9], "rev-vdW-DF2": [-9.1, -8.2, -7.5], "optB88-vdW": [-7.6, -7.0, -6.6], "HSE06-D3(BJ)": [-8.4, -7.7, -7.1], "ωB97M-V": [-7.5, -6.9, -6.5], "spread": [2.5, 2.0, 1.6]}, "log10_rate_per_site_per_second_if_it_were_the_only_reaction": {"r²SCAN+rVV10": [-2.4, -2.1, -1.8], "rev-vdW-DF2": [-4.9, -4.0, -3.4], "optB88-vdW": [-3.4, -2.8, -2.4], "HSE06-D3(BJ)": [-4.2, -3.5, -3.0], "ωB97M-V": [-3.3, -2.8, -2.4], "spread": [2.5, 1.9, 1.6]}}, {"equation": "[CHO₂]* + MoO₂Cl₂ → Cl* + [CHO₂]MoO₂Cl, where the inhibitor's group is in square brackets", "vibrations": "estimated", "over_its_transition_state_from_the_bound_molecule": {"log10_prefactor_per_second_at_400_C": 13.2, "log10_rate_constant_per_second": {"r²SCAN+rVV10": [-3.0, 0.6, 2.9], "rev-vdW-DF2": [-3.4, 0.3, 2.7], "optB88-vdW": [-3.2, 0.4, 2.8], "HSE06-D3(BJ)": [-5.1, -1.1, 1.6], "ωB97M-V": [-3.3, 0.4, 2.7], "spread": [2.1, 1.7, 1.3]}}, "log10_rate_per_site_per_second_if_it_were_the_only_reaction": {"r²SCAN+rVV10": [-6.9, -5.6, -4.7], "rev-vdW-DF2": [-9.0, -7.2, -6.0], "optB88-vdW": [-6.8, -5.5, -4.6], "HSE06-D3(BJ)": [-8.2, -6.5, -5.5], "ωB97M-V": [-6.9, -5.5, -4.7], "spread": [2.2, 1.7, 1.4]}}]}}, "run_times": ["annealing of the layer with the learned potential PET-MAD and D3(BJ), 2 runs (111 to 113 atoms): 587 to 682 s each on 16 vCPUs (AMD EPYC, Intel Xeon).", "search for the precursor's poses on the layer with the learned potential PET-MAD and D3(BJ), 2 runs (116 to 118 atoms): 612 to 714 s each on 16 vCPUs (AMD EPYC).", "search for the precursor's reaction in the layer with the learned potential PET-MAD and D3(BJ), 3 runs (116 to 118 atoms): 1,723 to 2,387 s each on 16 vCPUs (AMD EPYC).", "r²SCAN+rVV10 relaxation of a molecule in the DFT code, with the learned potential PET-MAD choosing the steps, 6 runs (2 to 8 atoms): 15 to 117 s each on 8 vCPUs (AMD EPYC).", "r²SCAN+rVV10 single point of a molecule in the DFT code, with a search for lower electronic states, 6 runs (2 to 8 atoms): 16 to 104 s each on 8 vCPUs (AMD EPYC, Intel Xeon).", "r²SCAN+rVV10 relaxation, with the learned potential PET-MAD choosing the steps, 22 runs (108 to 118 atoms): 33 to 166 s each on 16 vCPUs (AMD EPYC, Intel Xeon).", "anneals by molecular dynamics, and relaxations with a learned potential, and not DFT, 5 runs (116 to 118 atoms): 44 to 126 s each on one shared H100.", "r²SCAN+rVV10 single point, with a search for lower electronic states, 14 runs (108 to 118 atoms): 47 to 279 s each on 16 vCPUs (AMD EPYC, Intel Xeon).", "r²SCAN+rVV10 search for a saddle in the DFT code, with the learned potential PET-MAD choosing the steps, 4 runs (116 to 118 atoms): 56 to 130 s each on 16 vCPUs (AMD EPYC).", "search for a free molecule's chelates with the learned potential PET-MAD and D3(BJ), 4 runs (8 atoms): 30 to 38 s each on 8 vCPUs (AMD EPYC, Intel Xeon).", "rev-vdW-DF2 single point, with a search for lower electronic states, 3 runs (111 to 113 atoms): 34 to 95 s each on 16 vCPUs (AMD EPYC, Intel Xeon).", "optB88-vdW single point, with a search for lower electronic states, 3 runs (111 to 113 atoms): 36 to 215 s each on 16 vCPUs (AMD EPYC, Intel Xeon).", "HSE06-D3(BJ) single point, with a search for lower electronic states, 3 runs (111 to 113 atoms): 150 to 262 s each on 16 vCPUs (AMD EPYC, Intel Xeon).", "ωB97M-V single point, with a search for lower electronic states, 3 runs (111 to 113 atoms): 444 to 1,839 s each on 16 vCPUs (AMD EPYC, Intel Xeon).", "rev-vdW-DF2 single point of a molecule in the DFT code, with a search for lower electronic states, 4 runs (2 to 8 atoms): 15 to 39 s each on 8 vCPUs (AMD EPYC, Intel Xeon).", "optB88-vdW single point of a molecule in the DFT code, with a search for lower electronic states, 4 runs (2 to 8 atoms): 11 to 61 s each on 8 vCPUs (AMD EPYC, Intel Xeon).", "HSE06-D3(BJ) single point of a molecule in the DFT code, with a search for lower electronic states, 4 runs (2 to 8 atoms): 14 to 84 s each on 8 vCPUs (AMD EPYC, Intel Xeon).", "ωB97M-V single point of a molecule in the DFT code, with a search for lower electronic states, 4 runs (2 to 8 atoms): 35 to 173 s each on 8 vCPUs (AMD EPYC, Intel Xeon).", "rev-vdW-DF2 single points on 4 structures in the DFT code, with a search for lower electronic states (118 atoms): 236 s on 16 vCPUs (Intel Xeon).", "optB88-vdW single points on 4 structures in the DFT code, with a search for lower electronic states (118 atoms): 146 s on 16 vCPUs (AMD EPYC).", "HSE06-D3(BJ) single points on 4 structures in the DFT code, with a search for lower electronic states (118 atoms): 2,512 s on 16 vCPUs (Intel Xeon).", "ωB97M-V single points on 4 structures in the DFT code, with a search for lower electronic states (118 atoms): 5,317 s on 16 vCPUs (Intel Xeon).", "r²SCAN+rVV10 force constants by finite differences in the DFT code, 4 runs (111 to 118 atoms): 256 to 739 s each on 16 vCPUs (AMD EPYC, Intel Xeon).", "r²SCAN+rVV10 force constants by finite differences in the DFT code (5 atoms): 143 s on 8 vCPUs (AMD EPYC).", "rev-vdW-DF2 single points on 7 structures in the DFT code, with a search for lower electronic states (116 atoms): 285 s on 16 vCPUs (AMD EPYC).", "optB88-vdW single points on 7 structures in the DFT code, with a search for lower electronic states (116 atoms): 441 s on 16 vCPUs (Intel Xeon).", "HSE06-D3(BJ) single points on 7 structures in the DFT code, with a search for lower electronic states (116 atoms): 2,264 s on 16 vCPUs (Intel Xeon).", "ωB97M-V single points on 7 structures in the DFT code, with a search for lower electronic states (116 atoms): 4,731 s on 16 vCPUs (AMD EPYC)."]}